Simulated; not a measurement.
{"formula": "CaMnP2O7", "space_group": "P-1", "property": "relaxed structure and formation energy", "method": {"name": "r²SCAN+U (U = 1.7 eV on Mn)", "program": "dft", "known_error": "On oxides and halides with a U in our tests, it missed measured formation enthalpies by 0.03 eV per atom and volumes by 1% on average."}, "notes": ["The hull is built from a list of measured and predicted phases of these elements, in the same method. Most of those were relaxed by a learned potential and then loosely by DFT, which in a few left the potential's cell as it was.", "The energies of the metals with a U, and of O₂, F₂ and Cl₂, each have a shift that is fitted to measured formation enthalpies.", "A label such as P1 counts that element's sites, in the structure's order.", "Our list of phases has no other structure of this formula, so none was compared.", "Its gap is called direct or indirect in the zone of the magnetic cell, which is twice as large as the crystal's primitive cell and folds its bands.", "In our tests on oxides of divalent Mn or Ni, the gap in r²SCAN with a U was mostly too narrow, by up to 1.8 eV.", "r²SCAN+U can choose the wrong magnetic order, or give one to a crystal that really has none."], "structure": {"cell": {"a": 6.548, "b": 6.643, "c": 6.606, "alpha": 65.95, "beta": 83.13, "gamma": 87.22}, "sites": [["Ca", "2i", 0.1298, 0.3143, 0.2358], ["Mn", "2i", 0.3498, 0.7331, 0.3951], ["P", "2i", 0.1458, 0.2406, 0.7357], ["P", "2i", 0.3675, 0.8184, 0.8639], ["O", "2i", 0.02, 0.8086, 0.3823], ["O", "2i", 0.0672, 0.3574, 0.8821], ["O", "2i", 0.2364, 0.0162, 0.9017], ["O", "2i", 0.2539, 0.759, 0.7095], ["O", "2i", 0.3219, 0.3612, 0.5554], ["O", "2i", 0.3674, 0.644, 0.1005], ["O", "2i", 0.4192, 0.0859, 0.2425]], "relaxed_in": "r²SCAN+U (U = 1.7 eV on Mn)", "before_relaxation": {"source": "a measured one from the Crystallography Open Database", "space_group": "P-1", "cell": {"a": 6.562, "b": 6.604, "c": 6.61, "alpha": 65.9, "beta": 83.49, "gamma": 87.29}, "sites": [["Ca", "2i", 0.1246, 0.3083, 0.235], ["Mn", "2i", 0.3503, 0.7346, 0.3933], ["P", "2i", 0.1453, 0.2373, 0.7353], ["P", "2i", 0.3694, 0.8156, 0.8641], ["O", "2i", 0.017, 0.8223, 0.3761], ["O", "2i", 0.0652, 0.3541, 0.8794], ["O", "2i", 0.2458, 0.0183, 0.8985], ["O", "2i", 0.254, 0.7572, 0.7115], ["O", "2i", 0.3151, 0.3647, 0.5529], ["O", "2i", 0.3694, 0.6419, 0.0987], ["O", "2i", 0.4187, 0.0917, 0.2431]]}}, "values": {"formation_energy_eV_per_atom": -2.784, "energy_above_hull_meV_per_atom": 0, "band_gap_eV": 4.76, "gap_is_direct": true, "least_direct_gap_eV": 4.76, "density_g_per_cm3": 3.43, "volume_Å3_per_atom": 11.84, "magnetic_order": "antiferromagnetic", "kind_of_order_is_decided_in_this_method": true, "net_moment_μB_per_formula_unit": 0.0, "dimensions_of_bonding": 3, "is_polar": false, "nearest_neighbours_Å": {"P–O": 1.5, "Mn–O": 2.17, "Ca–O": 2.32}, "neighbours": {"Ca": "8 O (7 at 2.32 to 2.71 and 1 at 3.19 Å) [2 more O at 3.51 to 3.56 Å]", "Mn": "6 O at 2.17 to 2.26 Å [MnO₆ octahedron, angles 76 to 103°]", "P1 and P2": "4 O at 1.50 to 1.62 Å", "O1": "1 P at 1.53 Å, 1 Mn at 2.20 Å and 2 Ca at 2.41 and 3.19 Å", "O2": "1 P at 1.50 Å and 2 Ca at 2.32 and 2.37 Å", "O3": "2 P at 1.59 and 1.62 Å (133° apart)", "O4, O6 and O7": "1 P at 1.51 to 1.53 Å, 1 Mn at 2.17 to 2.24 Å and 1 Ca at 2.36 to 2.54 Å", "O5": "1 P at 1.54 Å, 2 Mn at 2.23 and 2.26 Å and 1 Ca at 2.71 Å"}, "shortest_distances_of_other_pairs_Å": {"Ca–P": 3.15, "Mn–Mn": 3.46, "Ca–Ca": 3.64, "Ca–Mn": 3.68}, "lowest_mixture_of_other_formulas": [{"formula": "Ca2P2O7", "space_group": "P4_1", "share_of_atoms": 0.5, "formation_energy_eV_per_atom": -3.098}, {"formula": "Mn2P2O7", "space_group": "C2/m", "share_of_atoms": 0.5, "formation_energy_eV_per_atom": -2.459}], "energy_above_that_mixture_meV_per_atom": -6}, "measured": ["Measured at an unlisted temperature: a = 6.562 Å, b = 6.604 Å, c = 6.610 Å, α = 65.90°, β = 83.49° and γ = 87.29° (European Journal of Solid State and Inorganic Chemistry 34, 161, 1997; COD 4030862). The relaxed volume is 0.3% larger. In the measured cell, the relaxed fractional coordinates put every atom within 0.09 Å of its measured place.", "Measured: volume 11.81 Å³/atom (diffraction)."], "notes_on_the_results": {"notes": ["DFT reaches this structure both by itself and after a learned potential has taken the relaxation's first steps. No distortion of lower symmetry was looked for, except any that an order of spins or orbitals brings, so the crystal may be unstable against one.", "The formation energy is relative to fcc Ca, Mn's fitted energy, black P (measured enthalpies start from red P or else from white P, which lies higher) and O₂'s fitted energy.", "Occupations of the d shells' natural orbitals, out of 1 for each spin, with U = 1.7 eV on Mn: Mn, majority 1.00 × 3, 0.99 × 2 and minority 0.08, 0.07, 0.02 × 3."]}, "run_times": {"relaxation_and_ground_state": ["The learned potential PET-OMat, first guess at the structure, which DFT may not use (22 atoms): 10 s on 4 vCPUs (AMD EPYC).", "r²SCAN+U single point, 2 runs (22 atoms, 48 k-points, spin-polarised): 44 to 45 s each on 4 vCPUs (Intel Xeon 6975P-C).", "r²SCAN+U single point, 24 runs (spin-polarised): from 9 s (22 atoms, 48 k-points, light settings) to 67 s (44 atoms, 24 k-points, light settings) on 16 vCPUs, summing to 8.8 min.", "r²SCAN+U relaxation (22 atoms, 48 k-points, spin-polarised, 13 steps): 34 s on one H100 GPU.", "r²SCAN+U relaxation (22 atoms, 3×3×3 k-mesh, spin-polarised, 9 steps): 43 s on 16 vCPUs (AMD EPYC).", "r²SCAN+U single point with band energies, 2 runs (44 atoms, 75 k-points, spin-polarised): 69 s (bands at 22 k-points) and 1.8 min (bands at 85 k-points) on 16 vCPUs (AMD EPYC).", "Together these used 3.4 vCPU-hours and 34 s of an H100."]}}